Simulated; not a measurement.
{"formula": "V6IrGa", "space_group": "Pm-3", "property": "plasma frequency and Fermi velocity", "method": {"name": "r²SCAN", "program": "The DFT code and BoltzTraP2 26.3.1", "known_error": "In our tests on 28 metals, its plasma frequencies missed the measured ones by 13% in the median and were mostly too high, most of all in the magnets Fe and FeSn, at 1.7 and 2.6 times the measured."}, "notes": ["BoltzTraP2 interpolated the bands from 292 irreducible k-points. The sums over the Fermi surface are at 300 K, without spin–orbit coupling. The plasma frequency is Drude's, unscreened. All electrons are taken to have one mean free path λ, which isn't calculated. Correlations that make electrons heavier are left out."], "structure": {"cell": {"a": 4.751}, "sites": [["V", "6f", 0.2468, 0, 0.5], ["Ir", "1a", 0, 0, 0], ["Ga", "1b", 0.5, 0.5, 0.5]], "relaxed_in": "r²SCAN", "starting_structure": "a calculated one from the Open Quantum Materials Database"}, "values": {"plasma_frequency_eV": 2.99, "rms_fermi_velocity_1e5_m_per_s": 2.21, "resistivity_times_mean_free_path_1e-16_ohm_m2": 13.8}, "ground_state": {"method": "r²SCAN", "program": "dft", "energy_above_hull_meV_per_atom": 12, "magnetic_order": "none"}, "notes_on_the_results": {"notes": ["On their own k-mesh, these sums have 0.94 states per eV and atom at the Fermi level."]}, "run_times": {"this_property": ["r²SCAN single point with band energies, 2 runs (8 atoms, 432 k-points): 10 s (bands at 48 k-points) and 15 s (bands at 121 k-points) on 4 vCPUs (AMD EPYC).", "r²SCAN single point with band energies, 3 runs (8 atoms, 432 k-points): from 9 s (bands at 292 k-points) to 12 s (bands at 320 k-points) on 16 vCPUs (AMD EPYC), summing to 31 s.", "BoltzTraP2, band interpolation and Boltzmann transport, 3 runs (8 atoms, 6 bands): from 4 s (48 irreducible k-points) to 4 s (292 irreducible k-points) on 4 vCPUs (Intel Xeon), summing to 12 s.", "Together these used 11 vCPU-minutes."]}}